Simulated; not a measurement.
{"material": "amorphous C₇₀Si₂₄H₆ at 2.014 g/cm³", "nominal_atomic_percent": {"C": 70.0, "H": 6.0, "Si": 24.0}, "how_its_cells_were_made": "Learned potentials (NEPs) cooled 6 melts of about 103 atoms (starting temperature 3600 to 4000 K) at 34 to 500 K/ps, at the stated density. Of several coolings of each, the amorphous one of lowest energy was annealed by the learned potential PET-MAD. The amorphous ones were 3 from NEP89. VASP, in r²SCAN+rVV10 without spin, then relaxed each glass's atoms at 0 K. Springs hindered gas molecules from forming while it was hot. The density is an input. So fast a quench leaves far more dangling bonds than a real film has, and the composition may really crystallise or unmix.", "cell": "Number 3 of 3. One cell's values scatter about the glass's.", "atoms_in_the_cell": {"C": 72, "H": 6, "Si": 25}, "structure": {"method": "A learned potential's quench, last relaxed in r²SCAN+rVV10 by our DFT code.", "cubic_cell_side_angstrom": 10.905, "positions_angstrom": {"C": [[10.83, 0.63, 4.49], [8.62, 7.31, 10.31], [1.79, 4.11, 7.45], [6.73, 1.44, 5.0], [9.9, 1.58, 5.09], [9.77, 3.09, 5.09], [1.58, 3.95, 4.42], [7.15, 1.89, 3.8], [5.33, 9.48, 4.87], [7.38, 3.45, 9.59], [5.94, 0.25, 7.29], [0.91, 6.8, 8.05], [6.46, 4.54, 3.78], [6.91, 8.9, 10.11], [7.04, 1.02, 7.48], [3.71, 3.66, 2.78], [9.48, 7.84, 3.84], [7.43, 0.99, 10.82], [8.59, 7.47, 4.91], [8.93, 0.84, 5.76], [7.62, 5.22, 4.09], [5.22, 9.52, 3.59], [9.11, 10.31, 5.54], [9.05, 5.94, 10.64], [0.24, 8.09, 7.95], [1.48, 10.27, 0.6], [9.18, 3.79, 0.81], [10.64, 7.85, 1.8], [2.38, 3.76, 2.17], [10.46, 0.02, 8.46], [9.26, 8.57, 10.33], [2.45, 0.88, 4.94], [9.26, 5.82, 2.31], [10.8, 3.58, 2.74], [10.15, 10.23, 4.49], [5.54, 9.56, 9.98], [10.41, 3.28, 1.45], [10.24, 9.1, 3.67], [7.2, 7.51, 10.09], [8.44, 10.83, 10.82], [9.14, 5.31, 0.98], [3.96, 4.22, 4.11], [4.96, 6.64, 10.45], [2.48, 1.39, 8.92], [0.8, 5.44, 7.4], [7.71, 1.54, 6.23], [3.32, 3.72, 10.68], [9.66, 1.26, 8.86], [8.19, 9.56, 10.36], [2.84, 4.21, 4.99], [9.74, 7.09, 2.63], [0.06, 9.06, 2.39], [0.62, 2.99, 7.3], [5.34, 4.82, 5.99], [1.29, 3.71, 3.11], [6.22, 6.43, 9.97], [7.79, 6.3, 5.09], [2.96, 4.32, 6.4], [9.79, 3.9, 3.78], [3.53, 0.86, 5.77], [0.82, 10.17, 1.81], [10.37, 3.64, 6.48], [2.56, 8.31, 10.31], [2.24, 3.74, 0.79], [5.23, 4.58, 4.59], [8.9, 4.88, 3.42], [4.53, 4.37, 8.36], [4.6, 2.83, 2.16], [1.3, 0.82, 4.47], [1.52, 9.18, 10.55], [10.59, 5.08, 6.69], [4.26, 4.58, 6.89]], "H": [[0.81, 0.17, 2.4], [8.22, 2.11, 3.74], [9.44, 0.14, 0.27], [9.88, 5.83, 6.38], [0.77, 4.0, 5.1], [0.18, 7.42, 0.91]], "Si": [[5.01, 9.87, 8.18], [5.22, 9.6, 1.85], [8.09, 8.82, 6.12], [10.62, 2.89, 8.98], [5.27, 0.41, 5.56], [4.34, 8.36, 0.03], [10.88, 9.15, 9.53], [3.09, 0.22, 7.51], [5.72, 0.28, 0.17], [7.84, 1.63, 9.05], [6.35, 4.82, 8.86], [4.14, 2.09, 0.52], [1.0, 1.03, 7.71], [3.8, 5.33, 9.86], [7.54, 2.85, 0.54], [2.17, 6.81, 9.34], [0.75, 2.86, 0.17], [8.41, 3.35, 6.37], [7.03, 5.33, 6.59], [2.15, 1.0, 10.8], [2.99, 3.23, 8.85], [5.79, 8.41, 6.37], [10.05, 9.43, 7.24], [6.35, 3.03, 2.59], [9.06, 4.27, 9.84]]}}, "density": {"method": "It's an input.", "g_per_cm3": 2.01}, "pressure": {"method": "The static pressure at that density, in r²SCAN+rVV10 by our DFT code.", "known_error": "It was within 1.5 GPa of VASP's in 19 films. It depends on the quench, and isn't a prediction of a deposited film's stress.", "gpa": -3.2}, "thermal_conductivity": {"method": "Calculated by the harmonic theory of Allen and Feldman, in r²SCAN+rVV10 without spin, by our plane-wave PAW DFT code. That relaxed the cell's atoms again at its volume, to 0.003 eV/Å, and found its force constants by perturbation theory, at 500 eV and the k-point (¼, ¼, ¼). They were interpolated to 4×4×4 wavevectors. The long-ranged forces of the Born charges are left out in this cell, where the filled and empty levels at that k-point, which may be a defect's, lie within 0.5 eV, and the levels there are smeared by 0.05 eV. A mode's diffusivity sums its couplings to the others by the heat flux, and we gave that sum's delta function a Gaussian's standard deviation of 2 meV, which is four spacings of the lower half of the modes. The modes have Bose–Einstein statistics, and the structure is frozen at every temperature. Anharmonicity, the long free paths of sound waves, any electrons' heat and a film's interfaces are left out.", "known_error": "It failed its check, and can read far too low. For 17 films of silicon nitride, silicon and carbon at room temperature, it gave a median 0.7 of the measured value, and 0.4 to 1.0 for eight in ten. It told them apart no better than one constant does. Hydrogenated silicon came out at a third of the measured value, and a bulk diamond-like carbon at under a tenth. Three carbon films read 0.8 to 1.5 at room temperature, and 0.4 to 0.9 at 100 K.", "cautions": ["Some of these results are doubtful; see the notes after them."], "at_300_k_w_per_m_k": 0.926, "along_x_y_and_z_at_300_k_w_per_m_k": [0.988, 0.893, 0.898], "by_temperature_w_per_m_k": {"100 K": 0.371, "150 K": 0.576, "200 K": 0.731, "250 K": 0.844, "300 K": 0.926, "400 K": 1.03, "500 K": 1.1, "600 K": 1.14}, "notes_on_the_results": {"cautions": ["In this cell, halving or doubling the Gaussian changes the value at 100 K by 11%."]}}, "notes_on_the_results": {"remarks": ["3 of the 6 melts ended with crystallites or stacked layers, and are left out.", "The cells that count have small voids, as 2% of their volume lies over 2.5 Å from any atom."]}, "run_times": ["r²SCAN+rVV10 relaxation, perturbation theory and Allen–Feldman sums in our DFT code (103 atoms): 491 s on 16 vCPUs (AMD EPYC)."]}